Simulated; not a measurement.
{"formula": "Cd3ZnSe4", "space_group": "P-43m", "property": "core-level shift in X-ray photoemission", "of": {"line": "Zn 2p", "reference": "zinc, in space group 194"}, "method": {"name": "r²SCAN without spin–orbit coupling, with a core electron taken out of one atom in a supercell of 32 atoms, and the valence electrons relaxed (ΔSCF). Our own script subtracts the reference crystal's result", "program": "VASP 6.6.1, with our DFT code and pydefect 0.10.1 for a charged supercell's images", "known_error": "In our tests on 31 lines of mostly covalent crystals with a gap and no oxygen or halogen, it missed the measured shifts by 0.3 eV on average, usually too high, and by about 0.9 in diamond, AlN and ZnS, while in ionic oxides most shifts were about 1 eV too high."}, "notes": ["The hole leaves the supercell charged. The screening part includes a correction of +0.34 eV for its periodic images, with the electrons' permittivity of 6.5 that our DFT code gives in r²SCAN.", "Counted from the valence band's top, as the known error's measurements of such crystals are too, a shift tells as much of that top as of the atom's charge. Counted from the Fermi level, as most spectra are, the line would lie higher by up to that top's real distance from the conduction band. The top is r²SCAN's, whose error differs between kinds of state, so a small shift between two crystals with unlike tops may be the functional's.", "A positive shift is a higher binding energy than the reference's. The initial-state part is from the level's depth in the ground state, and the screening part is positive where the hole is screened less well than in the reference. Satellites, vibrations and surfaces are left out.", "The level's depth is from the crystal's own cell, and the screening part from two runs of the supercell with the same settings, with the hole and without. There the hole's atom is a species of its own, and the others may have softer PAW files.", "The reference was calculated at its measured structure.", "The remaining notes are on the crystal's structure and ground state.", "The gap in r²SCAN+rVV10 is typically 20 to 30% too narrow, by our tests."], "structure": {"cell": {"a": 5.984}, "sites": [["Cd", "3c", 0, 0.5, 0.5], ["Zn", "1a", 0, 0, 0], ["Se", "4e", 0.2376, 0.2376, 0.2376]], "relaxed_in": "r²SCAN+rVV10", "starting_structure": "a calculated one from the Materials Project"}, "values": {"binding_energy_from_the_valence_band_top_eV": 1021.08, "binding_energy_shift_eV": -0.72, "initial_state_part_eV": -1.84, "screening_part_eV": 1.13, "counted_from": "the valence band's top", "reference_counted_from": "the Fermi level"}, "ground_state": {"method": "r²SCAN+rVV10", "program": "our DFT code", "energy_above_hull_meV_per_atom": 9, "magnetic_order": "none"}, "run_times": {"this_property": ["Our DFT code, r²SCAN DFPT permittivity and Born charges with their ground state (8 atoms, 5×5×5 k-mesh, 8×8×8 k-mesh for the density and further k-points of its own for the field's response): 3.4 min on 4 vCPUs (Intel Xeon).", "pydefect, image-charge correction: 2 s on 4 vCPUs (AMD EPYC).", "Its runs, timed or not, include those on its reference."]}}